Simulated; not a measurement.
{"series": "Cl in place of the O on the dangling bonds in a stack of amorphous Al₂O₃ on monolayer WSe₂", "what_changes": "the site", "about": "These values are gathered from the members' own records, and the series may have further members that aren't given here. A pair of members is compared in the methods that have both. The methods disagree on it if two put it in opposite orders, each by more than any stated margin, and it's otherwise too close to tell if one is within that margin. Signs are counted likewise. A percentage is null where the mean size is within the margin. Agreement between methods doesn't show that they're right.", "quantities": [{"quantity": "the energy that passivation takes up, in eV, with atoms exchanged with their elements and the Fermi level at mid-gap in monolayer WSe₂", "methods_and_checks": ["Plane-wave PAW DFT, with waves that fade out about a cutoff of 510 eV and end at 561, the one k-point (¼, ¼, ¼) and 0.01 eV of Gaussian smearing. The meta-GGA r²SCAN and the screened hybrid HSE06 each relaxed all the atoms, at a fixed lattice. In this stack r²SCAN has rVV10 and HSE06 has D3(BJ), and the others have no dispersion. In the model that corrects for periodic images, the sheet has its bulk crystal's permittivities over one layer's spacing, and a further 0.6 Å of vacuum, with smoothed edges, parts it from the insulator on each side. That width was fitted to the far atoms' potentials in 58 charged states of such stacks with glasses, and in five with h-BN. The learned potential PET-MAD proposed the forms. Each defect is in its lowest held charge, and a group such as OH is whole unless a note says otherwise. A layer's band edges are calculated apart, in the same functional on a k-mesh, and lined up by the potential at its inner atoms. They are the bulk material's, and lack a thin layer's confinement, though a monolayer's are those of the lone sheet. A crystal's have r²SCAN's shift from spin–orbit coupling, which nothing else has, and a glass's lie in the tails of its bands. Against 10 measured activation energies of H₂'s reaction with dangling bonds and of the H's loss, with zero-point terms, HSE06 was 0.35 eV off on average (16% of their size). That missed our marks, but beat predicting no change between like cases. The others' mean misses were: HISS 0.36 eV (17%), r²SCAN 0.39 eV (18%). At the Si and Ge of a channel, its barriers counted from H₂ in the gas were on average 0.33 eV too low (21%), and its energies to free an H atom 0.48 eV too high (18%). Some of the measured barriers count from H₂ dissolved in the oxide, which could move that first error by 0.1 eV (6%) either way. Those are all in Si, SiGe, SiC or SiO₂, and no other material's, passivant's or step's energy was checked. r²SCAN's anharmonic X–H stretches were on average 2.6% from 12 measured ones, some of them on free surfaces. That failed our check, as it did no better between like cases than predicting no change. Against 10 measured levels of dangling bonds at Si and SiC under SiO₂, HSE06 was 0.58 eV off on average (28% of the gap). That failed our check, as it did no better between like cases than predicting no change. On Si its +1/0 levels were on average 0.31 eV too low (28%), and its 0/−1 levels 0.13 eV too high (12%). On SiC those of a C adatom over a second-layer C, which may not be the measured centre, were 2.01 eV too high (62%). Against 46 measured levels of main-group defects in bulk crystals, placed in the middle of such stacks' channels, HSE06 gave a value for 43, and was 0.13 eV off on average (7% of the gap). That missed our marks, but beat predicting no change between like cases. Against 24 measured levels of transition metals placed likewise, HSE06 was 0.18 eV off on average (13% of the gap). That passed our check. Against 9 measured levels in insulators, which are less surely assigned, HSE06 gave a value for 7, and was 0.54 eV off on average (8% of the insulator's calculated gap), mostly too low. That missed our marks, but beat predicting no change between like cases. Against 36 measured valence offsets at insulators, HSE06 was 0.73 eV off on average (36% of their size), mostly too low. That missed our marks, but beat predicting no change between like cases. HSE06's isotropic hyperfine couplings were a median of 22% from 9 measured ones. That missed our marks, but beat predicting no change between like cases."], "members": [{"member": "a dangling bond on O, backed by one Al and one H, at H218, 0.8 Å into the amorphous Al₂O₃ from interface 2, monolayer WSe₂ over amorphous Al₂O₃", "note": "At mid-gap HSE06 has the charge −1 when bare, and 0 with the passivant.", "HSE06": 0.58, "HISS": 0.98, "r²SCAN": 0.99}, {"member": "a dangling bond on O, backed by one Al, at H219, 1.2 Å into the amorphous Al₂O₃ from interface 2, monolayer WSe₂ over amorphous Al₂O₃", "note": "At mid-gap HSE06 has the charge −1 when bare, and 0 with the passivant. Bare: In HSE06's charge −1 every held start rebonded, so that the defect left the site at which it was made, or spread into the glass. A level to a charge that stayed includes that rearrangement, which needn't be undone when the carrier returns. Bare: In charge 0 the atoms ended in different forms in HSE06 and r²SCAN, so part of their difference is one of structure. Bare: In HSE06's charge +1, 0 and −1 the whole sheet has slid along the film, as only so small a cell allows. That is in its energy. Bare: In HSE06's charge −1 one of the stack's own H atoms has left its bond (O162–H217), which makes another defect. Its energy and levels include that reaction. With the passivant: In HSE06's charge 0 the whole sheet has slid along the film, as only so small a cell allows. That is in its energy.", "HSE06": 0.91, "HISS": 1.3, "r²SCAN": 1.26}, {"member": "a dangling bond on O, backed by two Al, at H215, 1.3 Å into the amorphous Al₂O₃ from interface 1, monolayer WSe₂ under amorphous Al₂O₃", "note": "At mid-gap HSE06 has the charge −1 when bare, and 0 with the passivant. Bare: In HSE06's charge −1 every held start rebonded, so that the defect left the site at which it was made, or spread into the glass. Bare: In HSE06's charge −1 one of the stack's own H atoms has left its bond (O154–H214), which makes another defect. Its energy and levels include that reaction. With the passivant: In HSE06's charge 0 the whole sheet has slid along the film, as only so small a cell allows. That is in its energy.", "HSE06": 1.45, "HISS": 1.8, "r²SCAN": 1.72}], "agreement": {"margin": 0.05, "all methods": {"on_each_member's_sign": {"agree": 3, "disagree": 0}, "on_each_pair's_order": {"agree": 3, "disagree": 0}}, "HISS against HSE06": {"on_each_member's_sign": {"agree": 3, "disagree": 0}, "on_each_pair's_order": {"agree": 3, "disagree": 0}, "mean_difference": 0.38, "mean_absolute_difference_as_percent_of_the_mean_size": 38.8, "mean_absolute_difference_in_changes_between_members_as_percent_of_their_mean_size": 5.7}, "r²SCAN against HSE06": {"on_each_member's_sign": {"agree": 3, "disagree": 0}, "on_each_pair's_order": {"agree": 3, "disagree": 0}, "mean_difference": 0.343, "mean_absolute_difference_as_percent_of_the_mean_size": 35.0, "mean_absolute_difference_in_changes_between_members_as_percent_of_their_mean_size": 16.1}}}]}